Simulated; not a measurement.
{"formula": "La4Al2O9", "space_group": "P2_1/c", "property": "point defect", "of": {"defect": "Mg on Al's site", "site": ["Al", "4e", 0.1503, 0.1937, 0.6229]}, "method": {"name": "DD-RSH-CAM supercell at one k-point, with the atoms held where r²SCAN left them after a search in PBEsol, and corrected for its size", "program": "VASP 6.6.1, with our DFT code for the band gap and the permittivities, and pydefect 0.10.1 for the correction", "known_error": "Four deep acceptors' levels were 0.4 to 1.2 eV deeper than measured."}, "notes": ["Charges from +1 to −1 were calculated, in a supercell of 120 atoms whose images lie 11.5 Å apart. There, at one mean-value k-point, away from Γ, VASP relaxed eleven defect structures with PBEsol, and then, with r²SCAN, the best at each charge that the defect held. A relaxation stops, often at its first step in the second functional, once it is predicted to gain under 4 meV more in the first or 8 meV in the second, and that gain is counted. One that runs out of steps may have up to 50 meV left. The size correction (after Kumagai and Oba) uses a static permittivity of 13.2 to 17.8 by axis. Of two sites it is on the one that is lowest at a charge of −1, by 0.04 eV in PBEsol. Its other charges were started only there, and on another site its levels may differ.", "VASP then ran DD-RSH-CAM on four of the defect's structures and on the perfect cell, with the atoms held. Those are the states that were stable in r²SCAN or might become so, and the hybrid hasn't tested any other charge. The valence-band top is the perfect cell's highest level, moved by r²SCAN's step from its k-point to the true top, and the gap of 7.2 eV is DD-RSH-CAM's by our DFT code. DD-RSH-CAM's share of exact exchange falls from 100% at short range to 28% at long range, which is the inverse of the crystal's electronic permittivity, and is half way between at 0.4 Å.", "This Mg has no valence electron left to give once the defect's charge is −1, so at +1 the further holes are on the host's atoms. Only the nearest neighbours are listed, so longer bonds may be left out.", "The remaining notes are on the crystal's structure and ground state.", "The gap in r²SCAN is typically 20 to 30% too narrow, by our tests."], "caution": "Some of these results are doubtful; see the notes after them.", "structure": {"cell": {"a": 7.946, "b": 11.087, "c": 11.449, "beta": 109.82}, "sites": [["La", "4e", 0.0246, 0.0943, 0.2922], ["La", "4e", 0.1667, 0.6256, 0.5737], ["La", "4e", 0.3369, 0.1262, 0.9173], ["La", "4e", 0.4721, 0.5811, 0.188], ["Al", "4e", 0.1503, 0.1937, 0.6229], ["Al", "4e", 0.2721, 0.6957, 0.8689], ["O", "4e", 0.0633, 0.7392, 0.8778], ["O", "4e", 0.0703, 0.0079, 0.8981], ["O", "4e", 0.1374, 0.2284, 0.4708], ["O", "4e", 0.2029, 0.0445, 0.6748], ["O", "4e", 0.2694, 0.7172, 0.2388], ["O", "4e", 0.281, 0.2156, 0.2471], ["O", "4e", 0.279, 0.5443, 0.8268], ["O", "4e", 0.4146, 0.7336, 0.0172], ["O", "4e", 0.4252, 0, 0.1064]], "relaxed_in": "r²SCAN", "starting_structure": "a calculated one from the Materials Project"}, "values": {"host_band_gap_eV": 7.2, "stable_charges": [1, 0, -1], "further_charges_may_be_stable": true, "transition_levels": [{"charges": "+1/0", "above_valence_band_eV": 1.48, "below_conduction_band_eV": 5.73}, {"charges": "0/-1", "above_valence_band_eV": 1.99, "below_conduction_band_eV": 5.21}]}, "ground_state": {"method": "r²SCAN", "program": "our DFT code", "energy_above_hull_meV_per_atom": 12, "magnetic_order": "none"}, "notes_on_the_results": {"notes": ["As the Fermi level rises through the gap, the defect's charge goes from +1 to 0, then −1. (+1/0) lies 1.48 eV above the valence-band top and 5.73 eV below the conduction-band bottom. (0/−1) lies 1.99 eV above the valence-band top and 5.21 eV below the conduction-band bottom.", "Counting from the valence-band top, the study from r²SCAN's energies, in HSE06's gap of 5.7 eV, has (0/−1) at 1.20 eV. That puts (0/−1) 4.51 eV below HSE06's conduction-band bottom. That study's energy at a charge of 0 isn't plain r²SCAN's, whose self-interaction tends to spread a carrier. The trapped hole's energy is taken from its orbital, as calculated in the same structure without that carrier.", "At a charge of −1, it has 4 O at 1.93 Å, where Al had 4 O at 1.76 Å. At a charge of 0, with one unpaired electron and 82% of the atoms' spin on one O, it has 4 O at 1.89 to 1.96 Å, where Al had 4 O at 1.76 Å. At a charge of +1, it has 4 O at 1.85 to 1.97 Å, where Al had 4 O at 1.76 Å, and lies 0.3 Å off the site, and one O atom has moved 1.2 Å off its site, and two O have formed a bond of 1.54 Å.", "At a charge of +1, DD-RSH-CAM leaves a force of 1.6 eV/Å, net of any in the perfect cell, on an atom, so that state might gain up to some tenths of an eV by relaxing. With self-interaction taken out, the study in r²SCAN traps a hole 1.20 eV from the valence-band top, at a charge of 0. Methods can differ by half an eV or more on such a carrier, even on one structure.", "Much of the conduction-band bottom lies on La, whose 4f levels r²SCAN misplaces, so the defect's levels are less sure than usual.", "No starting structure put a second hole into the first one's distortion, so a state with two may lie lower than any here, which would deepen its level or add one.", "In the study in r²SCAN, the last hole at a charge of +1 is bound hardly more deeply, if at all, than one that traps itself in the perfect crystal, which gains 0.65 eV with its self-interaction avoided. So it may belong or pass to the host, and that charge may not be stable. In our tests on nine oxides of Zn, Cd or main-group metals, DD-RSH-CAM's gap was always wider than the measured one, by 0.7 eV on average. So this gap may be too wide, and levels may lie nearer one edge or both than is given."]}, "run_times": {"this_property": ["Our DFT code, r²SCAN DFPT permittivity and Born charges with their ground state (60 atoms, 12 k-points, further k-points of its own for the field's response): 65 s on 16 vCPUs (AMD EPYC).", "Our DFT code, RPA@r²SCAN dielectric matrix at one q-point with its ground state (60 atoms, 1 k-point, 3,958 empty bands, 100 eV screening cutoff): 6.4 min on 16 vCPUs (AMD EPYC).", "Our DFT code, DD-RSH-CAM single point (60 atoms, 6 k-points): 4.4 min on 32 vCPUs (AMD EPYC).", "Our DFT code, DD-RSH-CAM's screened stand-in single point with band energies (60 atoms, 6 k-points, bands at 1 k-point): 7.7 min on 32 vCPUs (AMD EPYC).", "Our DFT code, r²SCAN single point (60 atoms, 12 k-points): 15 s on 16 vCPUs (AMD EPYC).", "Our DFT code, HSE06 single point with band energies (60 atoms, 6 k-points, bands at 1 k-point): 7.9 min on 32 vCPUs (AMD EPYC).", "Our DFT code, r²SCAN single point with band energies (60 atoms, 24 k-points, bands at 4 k-points): 22 s on 16 vCPUs (AMD EPYC).", "Our DFT code, r²SCAN DFPT Γ-point phonons, permittivity and Born charges with their ground state (60 atoms, 12 k-points, further k-points of its own for the field's response): 6.8 min on 16 vCPUs (AMD EPYC).", "pydefect, finite-size charge corrections, 21 runs: 2 to 8 s each on 4 vCPUs, summing to 68 s.", "Its runs, timed or not, include those on the perfect crystal, and the semilocal search for the defect's structures."]}}